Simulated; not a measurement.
{"formula": "Na2LiAsBr6", "space_group": "R3", "property": "refractive index and optical absorption", "method": {"name": "r²SCAN+rVV10 by independent particles, moved to HSE06's gap, without excitons, local fields, phonons or spin–orbit coupling", "program": "dft", "known_error": "In our tests on 54 crystals with direct gaps over 1.2 eV, it missed the refractive index measured below the gap by 3% on average, while Abbe numbers were about a quarter too high, and absorption near the edge was often only half the measured."}, "notes": ["The onsets rest on HSE06's gap, which is too narrow in such halides, and leave out excitons, which lower a real edge and so take back part of that error. In our tests on five, that gap lay from 1.5 eV under the measured edge of absorption to 0.3 above it.", "Coordinates of k are in the reciprocal axes of the conventional cell.", "The remaining notes are on the crystal's structure and ground state.", "The gap of a halide in r²SCAN+rVV10 is typically 25 to 35% too narrow, by our tests."], "caution": "Some of these results are doubtful; see the notes after them.", "values": {"refractive_index_at_long_wavelengths": 2.05, "electronic_permittivity": 4.21, "refractive_index_at_589_nm": 2.16, "refractive_index_at_589_nm_by_polarisation": {"across c": 2.17, "along c": 2.14}, "birefringence_at_long_wavelengths": 0.023, "birefringence_at_589_nm": 0.03, "abbe_number": 12, "onset_of_direct_absorption_at_1_per_μm_eV": 4.08, "onset_above_band_gap_eV": 0.07, "onset_of_direct_absorption_at_10_per_μm_eV": 4.08, "direct_absorption_at_589_nm_per_μm": 0, "efficiency_of_an_ideal_solar_cell_0.5_μm_thick_by_direct_absorption_percent": 0.0}, "structure": {"cell": {"a": 6.879, "c": 20.487}, "sites": [["Na", "3a", 0, 0, 0], ["Na", "3a", 0, 0, 0.4991], ["Li", "3a", 0, 0, 0.1702], ["As", "3a", 0, 0, 0.8259], ["Br", "9b", 0.0108, 0.3521, 0.4201], ["Br", "9b", 0.0107, 0.6476, 0.5713]], "relaxed_in": "r²SCAN+rVV10", "starting_structure": "a calculated one from the Alexandria database"}, "ground_state": {"method": "r²SCAN+rVV10", "program": "dft", "energy_above_hull_meV_per_atom": 37, "magnetic_order": "none"}, "notes_on_the_results": {"notes": ["Every transition is moved up by 0.57 eV, which makes the least direct gap 4.08 eV, as in HSE06. The band gap in HSE06 is 4.01 eV, and without phonons nothing is absorbed between the two.", "The transition across r²SCAN+rVV10's least direct gap, at a point near k = (0.33, −0.1, 0.33), is allowed: its Kane energy 2|p|²/m is 1.34 eV, as a mean over polarisations (1.7 across c and 0.62 along c).", "Up to 11 eV, the mean ε₂, smoothed by 0.1 eV, has peaks of 11 at 4.3 eV, 11 at 5.4 eV and 5.2 at 9.8 eV.", "Spin–orbit coupling, which is left out, narrows the least direct gap by 0.10 eV, and may move the onsets by as much."]}, "run_times": {"this_property": ["HSE06 single point with band energies (10 atoms, 25 k-points, bands at 5 k-points): 26 s on 16 vCPUs (Intel Xeon).", "r²SCAN+rVV10 single point with independent-particle optics (10 atoms, 4×4×4 k-mesh, 90 bands, k·p interpolation between the k-points): 74 s on 4 vCPUs (Intel Xeon).", "r²SCAN+rVV10 single point with independent-particle optics (10 atoms, 4×4×4 k-mesh, 1 k-point for the optics, 25 empty bands): 68 s on 4 vCPUs (Intel Xeon).", "Together these used 16 vCPU-minutes."]}}